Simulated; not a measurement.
{"formula": "Ta2NbCr", "space_group": "P4/mmm", "property": "Bader charges", "method": {"name": "r²SCAN, with Bader's analysis of the density", "program": "our DFT code", "known_error": "In our tests on over 100 crystals, our DFT code's and VASP's mean charges of an element differed by 0.01 e in the median, and by about 0.3 e at most, in perchlorates, where our DFT code's match a calculation with all the electrons."}, "notes": ["A Bader charge is not an oxidation state: in a salt it's usually smaller, and in an alloy it also counts how the atoms share the space.", "Our own script averages the atoms' charges, and gives any maximum of the density on a bond between two like atoms of a non-metal or metalloid to those atoms.", "Electrons between the atoms, as in an electride, count as an atom's unless the density has a maximum there.", "The values leave out spin–orbit coupling.", "The remaining notes are on the crystal's structure and ground state.", "r²SCAN puts the magnetic metals Cr, Fe and Co too low in energy beside many of their compounds, so one that has been made can seem unstable, most of all where that element is among its competing phases.", "r²SCAN can give a metal moments that are too large, or that the real one lacks, and can choose the wrong order."], "caution": "The crystal's structure or ground state is in some doubt; see the notes after the results.", "structure": {"cell": {"a": 3.17, "c": 6.531}, "sites": [["Ta", "2g", 0, 0, 0.269], ["Nb", "1c", 0.5, 0.5, 0], ["Cr", "1d", 0.5, 0.5, 0.5]], "relaxed_in": "r²SCAN", "starting_structure": "a calculated one from the Alexandria database"}, "values": {"mean_charges_e": {"Ta": 0.11, "Nb": 0.06, "Cr": -0.28}, "mean_basin_volumes_Å3": {"Ta": 17.5, "Nb": 16.9, "Cr": 13.7}}, "ground_state": {"method": "r²SCAN", "program": "our DFT code", "energy_above_hull_meV_per_atom": 89, "magnetic_order": "antiferromagnetic", "kind_of_order_is_decided_in_this_method": false}, "notes_on_the_results": {"notes": ["The remaining notes are on the crystal's structure and ground state.", "The magnetic order is undecided, since the lowest states are too close to rank with confidence."]}, "run_times": {"this_property": ["Our DFT code, r²SCAN single point with Bader charges (8 atoms, 1,734 k-points, spin-polarised): 43 s on 16 vCPUs (Intel Xeon)."]}}